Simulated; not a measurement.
{"formula": "Zr3RuCu", "space_group": "Cmcm", "property": "optical response and colour of a metal", "method": {"name": "r²SCAN", "program": "dft", "known_error": "In our tests on 21 metals, its reflectance near 633 nm missed the measured one by 4 percentage points in the median, but by 19 to 28 in copper, TiN and AuAl₂, and in an earlier test by 38 in VN."}, "notes": ["The spectrum is that of independent particles, without local fields or spin–orbit coupling. The free electrons' damping isn't calculated, but taken as 0.1 eV. The transitions between bands are smeared by 0.1 eV, and their lifetimes, which would smooth peaks and dips, are left out.", "A reflectance is a flat surface's at normal incidence, and the colour is that of its mirror reflection in daylight. They and ε are means over polarisations. The film is free-standing and has that mean ε, and the sunlight is AM1.5G. The sphere is far smaller than the wavelength, and a value for a range is a mean over photon energy.", "r²SCAN puts the filled d bands of Cu too high, so any transitions from them begin too low, in a true metal by some tenths of an eV.", "The lowest plasmon is taken as the first energy at which ε₁ rises through zero with an ε₂ under 2, or under 5 if that zero is sharp. The strongest peak of energy loss can lie far higher. Over 8 eV ε₁ often grazes zero, so the plasmon can be many eV wide, and another zero could have counted. Its energy hasn't been tested against measurement."], "values": {"unscreened_plasma_energy_of_free_electrons_eV": 2.97, "least_unscreened_plasma_energy_over_polarisations_eV": 2.69, "polarisation_of_plasmon_and_onset": "along c", "lowest_plasmon_eV": 15.24, "interband_onset_eV": null, "reflectance_percent": {"450 nm": 53, "550 nm": 56, "633 nm": 59, "650 nm": 59}, "permittivity_at_633_nm": {"ε1": -2.5, "ε2": 25}, "interband_ε2": {"0.5 eV": 82, "0.75 eV": 69, "1 eV": 52, "1.25 eV": 36, "1.5 eV": 33, "2 eV": 24, "3 eV": 15, "5 eV": 12}, "plasmonic_quality_−ε1/ε2_at_633_nm": 0.1, "colour_CIELAB": {"L*": 80, "a*": 1, "b*": 4, "C*": 4}, "sunlight_absorbed_by_an_opaque_piece_percent": 39, "daylight_through_a_10_nm_film_percent": 21, "width_of_hyperbolic_range_eV": 0.0, "absorption_of_a_small_sphere_in_water_um2_per_um3": {"400 to 700 nm": 14, "700 to 1350 nm": 4.1}, "mean_interband_ε2_from_800_to_2500_nm": 52}, "structure": {"cell": {"a": 4.623, "b": 17.239, "c": 4.644}, "sites": [["Zr", "4c", 0, 0.0612, 0.25], ["Zr", "4c", 0, 0.2495, 0.25], ["Zr", "4c", 0, 0.4388, 0.25], ["Ru", "4c", 0, 0.6588, 0.25], ["Cu", "4c", 0, 0.8443, 0.25]], "relaxed_in": "r²SCAN", "starting_structure": "a calculated one from the Alexandria database"}, "ground_state": {"method": "r²SCAN", "program": "dft", "energy_above_hull_meV_per_atom": 49, "magnetic_order": "none"}, "notes_on_the_results": {"notes": ["The free electrons' plasma energy is 2.97 eV (2.7 along a, 2.8 along b and 3.4 along c). The plasmon is given for light polarised along c, where the crystal conducts best. That polarisation's ε₁ first rises through zero at 0.66 eV, but with an ε₂ of 60 that is too damped to count as a plasmon. The lowest zero that is sharp, or has little loss, is the plasmon at 15.24 eV.", "For light polarised along c, the ε₂ of the transitions between bands is already over 1 at 0.3 eV, the lowest energy that is looked at, so no onset is given. A clear window, in which it stays under 1 just above the plasmon, is looked for only where the plasmon lies under 5 eV.", "At 633 nm, by axis, ε is −1.9 + 24i along a, −6.6 + 25i along b and 0.86 + 25i along c. Depending on the polarisation, it reflects 58% along a, 62% along b and 57% along c, a contrast of 6 points by the unrounded values.", "The absorption of a small sphere of it in water has no strong, clear peak between 0.5 and 5 eV, but rises to 45 μm² per μm³ by 5 eV. The sphere's plasmon needs ε₁ near −3.5 and a small ε₂.", "From 3.23 eV to 4.20 eV, ε₁ is negative for one polarisation and positive for another, and that is the widest of several such stretches. But to count as hyperbolic it has to be larger in size than ε₂ in both, and no such range is 0.05 eV wide. Within that stretch it comes nearest at 3.40 eV, where ε is −2.1 + 15i along a, 1.8 + 11i along b and −1.0 + 14i along c."]}, "run_times": {"this_property": ["r²SCAN single point with independent-particle optics (10 atoms, 336 k-points, 168-point k-mesh for the optics, 167 bands, k·p interpolation between the k-points): 1.8 min on 4 vCPUs (AMD EPYC)."]}}